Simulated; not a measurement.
{"formula": "CaZnOS", "space_group": "Pca2_1", "property": "electric field gradients and quadrupole couplings", "method": {"name": "r²SCAN", "program": "dft", "known_error": "In our tests on 74 crystals, 83 quadrupole couplings of various elements lay typically 10% from the measured ones, and within 25% four times in five, though small ones can be far off."}, "notes": ["The gradients are for atoms at rest. Vzz is the tensor's principal value of largest size. A coupling is the size of eQVzz/h, for the isotope's tabulated quadrupole moment Q (Stone, IAEA, INDC(NDS)-0833, 2021).", "The remaining notes are on the crystal's structure and ground state.", "The gap in r²SCAN is typically 20 to 30% too narrow, by our tests."], "caution": "Some of these results are doubtful; see the notes after them.", "values": {"sites": {"Ca": {"Vzz_1e21_V_per_m2": -2.37, "asymmetry": 0.8, "isotope": "43Ca", "quadrupole_coupling_size_MHz": 2.34, "highest_NQR_line_MHz": 0.467}, "Zn": {"Vzz_1e21_V_per_m2": 5.59, "asymmetry": 0.29, "Vzz_axis": "at 85° to its shortest bond (to O)", "isotope": "67Zn", "quadrupole_coupling_size_MHz": 16.5, "highest_NQR_line_MHz": 4.87}, "O": {"Vzz_1e21_V_per_m2": -5.04, "asymmetry": 0.35, "isotope": "17O", "quadrupole_coupling_size_MHz": 3.12, "highest_NQR_line_MHz": 0.915}, "S": {"Vzz_1e21_V_per_m2": 3.91, "asymmetry": 0.37, "isotope": "33S", "quadrupole_coupling_size_MHz": 6.57, "highest_NQR_line_MHz": 3.36}}}, "structure": {"cell": {"a": 5.793, "b": 8.725, "c": 5.595}, "sites": [["Ca", "4a", 0.0007, 0.171, 0], ["Zn", "4a", 0.098, 0.5785, 0.0876], ["O", "4a", 0.0905, 0.5784, 0.4432], ["S", "4a", 0.007, 0.1616, 0.4994]], "relaxed_in": "r²SCAN", "starting_structure": "a calculated one from the Open Quantum Materials Database"}, "ground_state": {"method": "r²SCAN", "program": "dft", "energy_above_hull_meV_per_atom": 53, "magnetic_order": "none"}, "notes_on_the_results": {"notes": ["Where the asymmetry is near 1, Vzz's sign and axis say little.", "The remaining notes are on the crystal's structure and ground state.", "Another structure of this formula, one from the Materials Project in space group P6_3mc, lies 48 meV per atom below the crystal."]}, "run_times": {"this_property": ["r²SCAN single point with electric field gradients (16 atoms, 150 k-points): 45 s on 4 vCPUs (Intel Xeon)."]}}